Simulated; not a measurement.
{"material": "amorphous Si₂₀Sb₆Se₇₄", "family": "infrared chalcogenide glasses", "design": {"base": "Se", "second": "Sb", "second_percent": 6, "third": "Si", "third_percent": 20, "fourth": null, "fourth_percent": 0}, "nominal_atomic_percent": {"Sb": 6.0, "Se": 74.0, "Si": 20.0}, "method": "One cell of this glass, which learned potentials quenched from the melt and DFT then relaxed. One cell's values scatter about the glass's. The melts were cooled under a load, which was chosen to bring six trial glasses near their measured densities. So fast a quench leaves more disorder than a real glass has, and the composition may really crystallise or unmix. VASP then calculated the cells in r²SCAN+rVV10 at one k-point, without spin. A cell counts as relaxed if no force is over 0.15 eV/Å. A learned potential proposes how the ions follow a strain or a field, and directions in which it slides are pinned. That can leave one cell's modulus a fifth too high. The moduli are Voigt's averages, an upper bound. Neighbours are counted within 0.4 Å of the sum of their covalent radii but not across four-membered rings, and their means are over the atoms. The mean bond length averages each kind of bond's median. The formation energy is from the elements' crystals and molecules, whose runs had their own cutoff and k-meshes, with no correction. The electrons' responses are plain r²SCAN's. The spectrum is of independent electrons on a finer mesh, with the empty bands raised by HSE06's shift. Tauc's line is fitted where α is 100,000 to 400,000 per cm. The index is at 1550 nm, from that spectrum alone. The index leaves out the defects' absorption, below the Tauc gap or under 0.25 eV in r²SCAN. A nearly gapless cell's index can be a fifth from the others'.", "check_against_measurements": {"summary": "Against measurements on chalcogenide films and glasses, this method's mean error, and its root-mean-square error in a change, were: density 3% low and 4% (32 cases, and 1 with no value); Young's modulus 14% low and 20% (32 cases); index 7% high and 11% (18 cases); dielectric constant κ 4% high and 24% (8 cases, and 2 with no value); Tauc gap 22% low and 29% (27 cases). Over amorphous materials of all sorts, they were 1% high and 2% for 50 bond lengths, and 1% high and 13% for 53 coordination numbers. Between like materials the Tauc gap did no better than predicting no change. There were too few cases to judge dielectric constant κ. No formation energy or thermal conductivity was compared.", "properties": {"density": {"bar": "met", "least_change_taken_as_resolved": "10%"}, "Young's modulus": {"bar": "missed, with an error in a change of 20%, against a bar of 13% and 44% for predicting no change", "least_change_taken_as_resolved": "22%"}, "refractive index": {"bar": "missed, with an error in a change of 11%, against a bar of 3.5% and 22% for predicting no change", "least_change_taken_as_resolved": "13%"}, "mean bond length": {"bar": "missed, with an error in a change of 2.7% among films, against a bar of 2% and 22% for predicting no change", "least_change_taken_as_resolved": "4%"}, "mean coordination number": {"bar": "missed, with an error in a change of 13% (15% among films), against a bar of 10% and 69% for predicting no change", "least_change_taken_as_resolved": "17%"}}, "failed": {"Tauc gap, between like materials": "an error in a change of 29%, against a bar of 9% and 24% for predicting no change"}}, "atoms_in_the_cell": {"Sb": 6, "Se": 74, "Si": 20}, "density_g_per_cm3": 3.824, "youngs_modulus_gpa": 11.847, "mean_coordination": 2.48, "mean_bond_length_angstrom": 2.365, "formation_energy_ev_per_atom": -0.243, "bulk_modulus_gpa": 10.294, "shear_modulus_gpa": 4.528, "failures": [], "structure_from_the_learned_potential": {"cubic_cell_side_angstrom": 14.438, "positions_angstrom": {"Sb": [[8.44, 5.683, 8.937], [2.687, 14.266, 2.195], [2.519, 3.663, 10.435], [12.12, 1.872, 9.724], [3.906, 11.085, 4.303], [6.038, 13.728, 8.164]], "Se": [[5.592, 5.324, 2.56], [1.224, 6.381, 13.015], [2.808, 12.902, 8.795], [12.938, 3.297, 6.358], [8.215, 0.154, 0.086], [7.743, 14.354, 4.663], [9.699, 11.111, 10.712], [9.656, 6.51, 12.384], [3.649, 11.387, 12.224], [9.175, 3.463, 5.678], [3.945, 5.933, 10.386], [11.52, 0.117, 7.898], [3.905, 2.305, 12.21], [0.02, 0.011, 5.353], [7.198, 4.256, 10.697], [2.6, 8.296, 13.1], [0.596, 1.487, 8.909], [6.968, 11.268, 13.311], [8.977, 3.226, 2.519], [3.948, 13.796, 5.094], [11.31, 8.154, 12.737], [2.486, 9.417, 9.096], [5.057, 10.57, 6.666], [12.932, 0.374, 11.733], [7.432, 1.515, 8.129], [11.187, 7.942, 5.38], [12.098, 6.654, 8.727], [10.245, 13.562, 13.88], [13.195, 12.386, 0.491], [9.643, 1.398, 10.778], [0.355, 6.014, 1.395], [2.795, 11.663, 1.984], [13.732, 0.773, 1.572], [7.101, 3.491, 14.06], [5.379, 8.842, 0.898], [1.68, 11.28, 5.7], [0.507, 10.826, 0.008], [0.625, 6.456, 10.675], [13.107, 11.179, 5.896], [10.062, 9.648, 14.11], [2.804, 3.103, 1.398], [6.19, 11.23, 2.882], [7.85, 7.912, 11.643], [14.081, 8.832, 3.107], [12.842, 11.983, 2.813], [5.26, 0.343, 1.824], [2.328, 14.236, 14.031], [8.321, 12.519, 7.729], [4.808, 7.507, 13.414], [5.612, 2.618, 4.912], [8.544, 8.851, 7.726], [12.688, 6.086, 10.882], [2.079, 2.512, 5.507], [10.982, 2.671, 14.02], [6.299, 13.839, 10.787], [13.555, 2.958, 2.542], [11.186, 0.608, 4.322], [7.785, 10.178, 4.169], [0.184, 11.83, 10.911], [10.778, 11.434, 6.368], [6.914, 7.983, 4.357], [4.278, 2.729, 8.762], [0.432, 7.896, 6.369], [6.11, 10.097, 9.831], [2.841, 4.744, 5.969], [3.446, 8.388, 3.88], [12.265, 9.043, 8.771], [6.33, 5.569, 7.428], [9.826, 3.699, 7.91], [8.508, 6.707, 1.19], [14.141, 10.052, 12.385], [0.306, 3.05, 13.397], [1.385, 5.565, 3.63], [1.361, 5.005, 7.794]], "Si": [[13.119, 14.166, 3.49], [0.569, 2.901, 7.225], [5.606, 0.486, 4.048], [3.003, 10.989, 7.509], [5.43, 4.61, 9.295], [2.335, 11.314, 10.346], [10.886, 0.881, 12.555], [6.571, 7.344, 2.185], [8.901, 2.321, 0.408], [7.523, 4.672, 1.519], [5.769, 11.739, 11.407], [1.327, 7.79, 4.261], [7.512, 1.845, 5.896], [8.62, 9.989, 12.389], [0.647, 3.796, 1.088], [12.529, 1.06, 6.109], [8.186, 10.723, 9.062], [10.675, 9.307, 7.133], [13.245, 8.96, 5.208], [2.374, 2.047, 13.825]]}}, "structure_relaxed_by_dft": {"cubic_cell_side_angstrom": 14.579, "positions_angstrom": {"Sb": [[8.658, 5.688, 9.053], [2.674, 14.357, 2.242], [2.557, 3.721, 10.326], [12.121, 1.963, 9.773], [3.87, 11.233, 4.391], [6.174, 13.797, 8.175]], "Se": [[5.531, 5.34, 2.545], [1.415, 6.411, 13.322], [2.905, 13.109, 8.905], [13.083, 3.413, 6.479], [8.228, 0.206, 14.421], [7.738, 14.467, 4.67], [9.718, 11.157, 10.651], [9.808, 6.527, 12.462], [3.776, 11.542, 12.33], [8.98, 3.568, 5.588], [4.079, 5.929, 10.532], [11.731, 0.161, 7.933], [3.56, 2.028, 12.147], [0.009, 0.15, 5.322], [7.397, 4.187, 10.758], [2.689, 8.42, 13.202], [0.633, 1.599, 9.035], [7.102, 11.265, 13.354], [8.897, 3.242, 2.396], [3.938, 13.923, 5.143], [11.457, 8.167, 12.731], [2.403, 9.637, 9.245], [5.031, 10.726, 6.761], [13.069, 0.638, 11.84], [7.578, 1.441, 8.129], [11.469, 8.153, 5.504], [12.557, 6.431, 8.86], [10.323, 13.784, 13.962], [13.298, 12.612, 0.539], [9.728, 1.269, 10.777], [0.653, 6.184, 1.47], [2.72, 11.765, 2.065], [13.769, 0.961, 1.533], [6.956, 3.494, 14.111], [5.347, 8.939, 0.987], [1.645, 11.45, 5.816], [0.45, 10.988, 0.048], [0.795, 6.311, 10.994], [13.417, 11.345, 6.316], [10.26, 9.727, 14.06], [2.826, 3.084, 1.325], [6.196, 11.227, 3.019], [7.991, 7.911, 11.671], [14.315, 9.102, 3.323], [12.781, 12.327, 2.822], [5.241, 0.239, 1.83], [2.202, 14.387, 14.198], [8.206, 12.271, 7.473], [4.886, 7.667, 13.582], [5.559, 2.564, 4.922], [8.696, 8.777, 7.731], [13.017, 5.754, 11.013], [2.044, 2.537, 5.584], [10.885, 2.824, 14.0], [6.525, 13.801, 10.781], [13.707, 3.133, 2.575], [11.291, 0.809, 4.374], [7.687, 10.148, 4.379], [0.297, 12.168, 11.108], [11.139, 11.492, 7.147], [6.97, 7.887, 4.362], [4.478, 2.759, 8.851], [0.543, 8.004, 6.548], [6.151, 10.034, 9.909], [3.001, 4.689, 6.165], [3.502, 8.53, 4.045], [12.37, 8.809, 9.103], [6.476, 5.783, 7.654], [9.99, 3.869, 7.664], [8.372, 6.728, 1.004], [14.25, 10.374, 12.519], [0.229, 3.241, 13.58], [1.436, 5.706, 3.767], [1.449, 5.06, 7.883]], "Si": [[13.192, 14.5, 3.474], [0.574, 2.958, 7.308], [5.596, 0.431, 4.053], [2.981, 11.167, 7.629], [5.606, 4.66, 9.443], [2.403, 11.553, 10.484], [10.962, 0.958, 12.626], [6.535, 7.356, 2.178], [8.82, 2.381, 0.261], [7.419, 4.684, 1.418], [5.897, 11.727, 11.447], [1.378, 7.935, 4.415], [7.489, 1.828, 5.905], [8.746, 10.007, 12.376], [0.701, 3.921, 1.136], [12.673, 1.174, 6.155], [8.199, 10.644, 9.032], [10.901, 9.261, 7.404], [13.52, 9.193, 5.461], [2.202, 2.057, 13.931]]}}, "run_times": ["melt and quench on a learned NEP in LAMMPS, and an anneal on PET-MAD-S 1.6, 6 runs (100 atoms): 920 to 1,137 s each on 4 vCPUs (AMD EPYC).", "r²SCAN+rVV10 relaxation in VASP, 6 runs (100 atoms): 755 to 2,457 s each on 16 vCPUs (AMD EPYC, Intel Xeon).", "r²SCAN response to a field in VASP (100 atoms): 3,266 s on 16 vCPUs (AMD EPYC).", "r²SCAN+rVV10 force constants in VASP (100 atoms): 972 s on 16 vCPUs (AMD EPYC).", "r²SCAN+rVV10 elastic constants in VASP, 6 runs (100 atoms): 810 to 1,800 s each on 16 vCPUs (AMD EPYC).", "HSE06 levels in VASP, 4 runs (100 atoms): 186 to 1,752 s each on 16 vCPUs (AMD EPYC).", "r²SCAN optical spectrum in VASP, 4 runs (100 atoms): 721 to 1,063 s each on 16 vCPUs (AMD EPYC).", "r²SCAN response to a field in VASP, with no result, 3 runs: 75 to 201 s each on 16 vCPUs (AMD EPYC)."]}